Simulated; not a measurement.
{"formula": "LaPO4", "space_group": "P2_1/c", "property": "a U for most anions' p and metals' d shells, and the gap", "method": {"name": "ACBN0, starting from the crystal as relaxed in r²SCAN", "program": "Octopus 16.4; Quantum ESPRESSO 7.5", "run_in": "PBEsol+U by ACBN0", "as_run": ["Octopus calculated a U, less its J, for each shell below, from its own orbitals and occupations by ACBN0, self-consistently in PBEsol, without spin or spin–orbit coupling and with no atom moved."], "in_general": "ACBN0 gives most anions' p shells and most metals' filled or filling d shells a U, from their Hartree–Fock energy, self-consistently in PBEsol without spin–orbit coupling. Its orbitals aren't orthogonalised, which can change gaps by 1 eV. A magnet starts from its ground state's order, and its orbitals' states aren't searched. On 67 crystals, four magnetic, our tests missed measured gaps by 0.5 eV on average, and by up to 2.4. Octopus calculates the U's and the bands, and Quantum ESPRESSO checks the gap with the same U's. Our own scripts read the gaps from them."}, "notes": ["Octopus calculated a U, less its J, for each shell below, from its own orbitals and occupations by ACBN0, self-consistently in PBEsol, without spin or spin–orbit coupling and with no atom moved.", "The band edges were sought on the k-mesh, and at the ground state's own edges and nearest valleys."], "values": {"band_gap_by_ACBN0_in_eV": null, "mean_U_of_the_most_electronegative_anion's_p_shell_by_ACBN0_in_eV": null}, "structure": {"cell": {"a": 6.511, "b": 7.098, "c": 8.299, "beta": 126.42}, "sites": [["La", "4e", 0.1818, 0.16, 0.2826], ["P", "4e", 0.3078, 0.6637, 0.1953], ["O", "4e", 0.1172, 0.6694, 0.6194], ["O", "4e", 0.1959, 0.5078, 0.2507], ["O", "4e", 0.3292, 0.6074, 0.0264], ["O", "4e", 0.4187, 0.215, 0.1291]], "relaxed_in": "r²SCAN", "starting_structure": "a measured one from the Crystallography Open Database"}, "notes_on_the_results": {"notes": ["Warning: ACBN0 is not settled, since Quantum ESPRESSO, with the same U's, gives a gap of 6.56 eV, which is 0.7 eV from Octopus's result. So the values below may be far off, and don't count as results.", "Hubbard U: O1 2p 7.24, O2 2p 7.14, O3 2p 7.19, O4 2p 7.16 and P 3p 1.02 eV. No other shell gets one. A state counts towards a U by its share on that shell, so the U is smaller, often by half, where the shell's band mixes with another.", "Band gap: those U's give 5.91 eV. It is indirect, and the least direct one is 5.96 eV. In plain PBEsol, on the same structure, the gap is 4.12 eV."]}, "run_times": {"this_calculation": ["Octopus, PBEsol ACBN0 self-consistent DFT+U ground state with a second run without U (24 atoms, 2×2×2 k-mesh, 38×40×42 real-space grid): 32 min on 16 vCPUs (Intel Xeon)."]}}